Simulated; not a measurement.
{"formula": "Rb3Pa2H2O5", "space_group": "I4/mmm", "property": "Bader charges", "method": {"name": "r²SCAN, with Bader's analysis of the density", "program": "our DFT code", "known_error": "In our tests on over 100 crystals, our DFT code's and VASP's mean charges of an element differed by 0.01 e in the median, and by about 0.3 e at most, in perchlorates, where our DFT code's match a calculation with all the electrons."}, "notes": ["A Bader charge is not an oxidation state: in a salt it's usually smaller, and in an alloy it also counts how the atoms share the space.", "Our own script averages the atoms' charges, and gives any maximum of the density on a bond between two like atoms of a non-metal or metalloid to those atoms.", "Electrons between the atoms, as in an electride, count as an atom's unless the density has a maximum there.", "The values leave out spin–orbit coupling.", "The remaining notes are on the crystal's structure and ground state.", "Few compounds of Pa have been made, so a missing competing phase is likelier than usual.", "A partly filled 5f shell has several states in r²SCAN, and a calculation can end in one that is up to 0.1 eV per atom above the lowest, with another gap and another ranking of the magnetic orders.", "r²SCAN can give a metal moments that are too large, or that the real one lacks, and can choose the wrong order."], "caution": "The crystal's structure or ground state is in some doubt; see the notes after the results.", "values": {"mean_charges_e": {"Rb": 0.82, "Pa": 2.74, "O": -1.31, "H": -0.7}, "mean_basin_volumes_Å3": {"Rb": 26.9, "Pa": 17.4, "O": 16.0, "H": 17.2}}, "structure": {"cell": {"a": 4.392, "c": 23.981}, "sites": [["Rb", "2a", 0, 0, 0], ["Rb", "4e", 0, 0, 0.1856], ["Pa", "4e", 0, 0, 0.4084], ["O", "2b", 0, 0, 0.5], ["O", "8g", 0, 0.5, 0.0983], ["H", "4e", 0, 0, 0.31]], "relaxed_in": "r²SCAN", "starting_structure": "a calculated one from the Alexandria database"}, "ground_state": {"method": "r²SCAN", "program": "our DFT code", "energy_above_hull_meV_per_atom": 40, "magnetic_order": "ferromagnetic", "kind_of_order_is_decided_in_this_method": false}, "notes_on_the_results": {"notes": ["The remaining notes are on the crystal's structure and ground state.", "The ground state's moments on protactinium are the spins alone, without the orbital moments that spin–orbit coupling brings. The real moments on protactinium, and their order, may be quite different, or they may vanish.", "The magnetic order is undecided, since the lowest states are too close to rank with confidence.", "r²SCAN puts the filled 5f levels of protactinium too high and the empty ones too low, which can close a gap, and then makes its magnetic order unreliable. Such salts are usually insulators, so the real crystal may well have a gap."]}, "run_times": {"this_property": ["Our DFT code, r²SCAN single point with Bader charges (12 atoms, 512 k-points, spin-polarised): 21 s on 16 vCPUs (AMD EPYC)."]}}